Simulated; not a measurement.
{"formula": "InAlS3", "space_group": "Cmc2_1", "property": "Raman spectrum", "method": {"name": "harmonic modes at Γ, from force constants by displacements in r²SCAN+rVV10, and Born charges and Raman tensors by perturbation theory in r²SCAN, with Placzek's formula for a powder's areas at 532 nm and 300 K, off resonance", "program": "The DFT code, with our own scripts for the modes, their symmetries and their areas", "known_error": "In our tests on 40 insulators, half of 110 measured Raman lines were met within 1.4%, and nine in ten within 7%; the line of largest area was the one that is measured strongest in 8 of 10 crystals (whose spectra we took from memory), and no efficiency was set against a measured one."}, "notes": ["Strongest means of largest area. Widths aren't calculated, and a narrow line may stand taller.", "Only a few kinds of bond are examined in naming a mode's motion, so it may also stretch others.", "Stability away from Γ wasn't calculated.", "The remaining notes are on the crystal's structure and ground state.", "The gap in r²SCAN+rVV10 is typically 20 to 30% too narrow, by our tests."], "caution": "Some of these results are doubtful; see the notes after them.", "structure": {"cell": {"a": 3.763, "b": 19.274, "c": 6.139}, "sites": [["In", "4a", 0, 0.1665, 0], ["Al", "4a", 0, 0.3857, 0.0603], ["S", "4a", 0, 0.065, 0.7016], ["S", "4a", 0, 0.2808, 0.2391], ["S", "4a", 0, 0.3949, 0.6996]], "relaxed_in": "r²SCAN+rVV10", "starting_structure": "a calculated one from the Alexandria database"}, "values": {"lines_allowed_by_symmetry": 27, "strongest_line_cm-1": 108, "strongest_line_percent_of_area": 30, "strongest_line_efficiency_1e-9_per_cm_per_sr": 850, "total_efficiency_1e-9_per_cm_per_sr": 2800, "lines": [{"frequency_cm-1": 46, "symmetry": "A2", "area_percent_of_strongest": null, "kinetic_energy_and_motion": "In 64%, S 28%"}, {"frequency_cm-1": 63, "symmetry": "B2", "area_percent_of_strongest": 5, "kinetic_energy_and_motion": "In 42%, S 42%, Al 16%"}, {"frequency_cm-1": 90, "symmetry": "A1", "area_percent_of_strongest": 16, "kinetic_energy_and_motion": "In 40%, S 38%, Al 23%"}, {"frequency_cm-1": 108, "symmetry": "A1", "area_percent_of_strongest": 100, "kinetic_energy_and_motion": "In 50%, S 36%"}, {"frequency_cm-1": 120, "symmetry": "A2", "area_percent_of_strongest": 3, "kinetic_energy_and_motion": "S 43%, Al 39%, In 18%"}, {"frequency_cm-1": 124, "symmetry": "B1", "area_percent_of_strongest": 4, "kinetic_energy_and_motion": "S 35%, In 32%, Al 32%"}, {"frequency_cm-1": 126, "symmetry": "B2", "area_percent_of_strongest": 3, "kinetic_energy_and_motion": "S 41%, Al 30%, In 29%"}, {"frequency_cm-1": 134, "symmetry": "A1", "area_percent_of_strongest": 86, "kinetic_energy_and_motion": "S 61%, In 26%"}, {"frequency_cm-1": 165, "symmetry": "B2", "area_percent_of_strongest": "<1", "kinetic_energy_and_motion": "In 48%, S 48%"}, {"frequency_cm-1": 176, "symmetry": "B1", "area_percent_of_strongest": 7, "kinetic_energy_and_motion": "S 94%"}, {"frequency_cm-1": 183, "symmetry": "A1", "area_percent_of_strongest": 3, "kinetic_energy_and_motion": "S 94%"}, {"frequency_cm-1": 188, "symmetry": "A2", "area_percent_of_strongest": 2, "kinetic_energy_and_motion": "S 98%"}, {"frequency_cm-1": 209, "symmetry": "B2", "area_percent_of_strongest": "<1", "kinetic_energy_and_motion": "S 90%"}, {"frequency_cm-1": 228, "symmetry": "A1", "area_percent_of_strongest": 14, "kinetic_energy_and_motion": "S 77%, In 20%"}, {"frequency_cm-1": 261, "symmetry": "B2", "area_percent_of_strongest": "<1", "kinetic_energy_and_motion": "S 80%, In 17%"}, {"frequency_cm-1": 265, "symmetry": "B1", "area_percent_of_strongest": 5, "kinetic_energy_and_motion": "S 81%, In 17%"}, {"frequency_cm-1": 267, "symmetry": "A2", "area_percent_of_strongest": 2, "kinetic_energy_and_motion": "S 82%, In 17%"}, {"frequency_cm-1": 295, "symmetry": "A1", "area_percent_of_strongest": 65, "kinetic_energy_and_motion": "S 79%"}, {"frequency_cm-1": 305, "symmetry": "B2", "area_percent_of_strongest": "<1", "kinetic_energy_and_motion": "S 86%"}, {"frequency_cm-1": 340, "symmetry": "A1", "area_percent_of_strongest": 5, "kinetic_energy_and_motion": "S 90%"}, {"frequency_cm-1": 342, "symmetry": "B2", "area_percent_of_strongest": "<1", "kinetic_energy_and_motion": "S 92%"}, {"frequency_cm-1": 409, "symmetry": "A2", "area_percent_of_strongest": "<1", "kinetic_energy_and_motion": "Al 51%, S 49%; stretches Al–S"}, {"frequency_cm-1": 409, "symmetry": "B1", "area_percent_of_strongest": "<1", "kinetic_energy_and_motion": "Al 51%, S 49%; stretches Al–S"}, {"frequency_cm-1": 410, "symmetry": "B2", "area_percent_of_strongest": "<1", "kinetic_energy_and_motion": "Al 54%, S 45%; stretches Al–S"}, {"frequency_cm-1": 428, "symmetry": "A1", "area_percent_of_strongest": 7, "kinetic_energy_and_motion": "Al 54%, S 45%; stretches Al–S"}, {"frequency_cm-1": 474, "symmetry": "A1", "area_percent_of_strongest": 3, "kinetic_energy_and_motion": "Al 61%, S 39%; stretches Al–S"}, {"frequency_cm-1": 484, "symmetry": "B2", "area_percent_of_strongest": "<1", "kinetic_energy_and_motion": "Al 63%, S 36%; stretches Al–S"}], "optical_modes_by_where_symmetry_allows_them": {"Raman": "5A2", "Raman and infrared": "9A1 + 4B1 + 9B2"}, "mean_electronic_permittivity": 5.45}, "ground_state": {"method": "r²SCAN+rVV10", "program": "dft", "energy_above_hull_meV_per_atom": 3, "magnetic_order": "none"}, "notes_on_the_results": {"notes": ["Its lines under 50 cm⁻¹ aren't counted among the strongest, in the shares or in the efficiencies. They lie close to the laser's own line, and their areas go nearly as the inverse square of an unsure frequency. As calculated, and in percent of the strongest line above 50 cm⁻¹, the area is 18 at 46 cm⁻¹.", "The line at 134 cm⁻¹ is 86% as strong as the strongest, so a small error could make them change places.", "In the vibration at 108 cm⁻¹, with the largest move of an atom taken as 0.1 Å, the first-order changes of length include −0.01 to +0.10 Å for In–S (2.54 to 2.68 Å long, and changing most at 2.65).", "For the three strongest lines above 50 cm⁻¹, the sites with at least 15% of the kinetic energy are: In (50%) and S1 (27%) in the A1 line at 108 cm⁻¹; S3 (47%) and In (26%) in the A1 line at 134 cm⁻¹; S2 (33%) and S1 (32%) in the A1 line at 295 cm⁻¹. An element's sites are numbered in the structure's order.", "With a least direct gap of only 2.58 eV in r²SCAN+rVV10, the Raman strengths are rough, and in our test a gap of 1.2 eV gave ZnO the wrong strongest line. They grow fast as a gap narrows, so any error in the gap shows in them, and a laser of 2.33 eV that is near the real gap, or above it, gives other strengths, by resonance.", "Polar modes are given at their transverse frequencies, with only the Raman area that is scattered within about 15 cm⁻¹ of those. Their longitudinal and oblique waves scatter at other frequencies, up to 524 cm⁻¹, and are left out of the lines, the total and the shares."]}, "run_times": {"this_property": ["r²SCAN+rVV10 finite-difference Γ-point phonons with their ground state (10 atoms, 60 k-points): 45 s on 16 vCPUs (AMD EPYC).", "r²SCAN DFPT permittivity and Born charges with their ground state (10 atoms, 60 k-points, further k-points of its own for the field's response): 11 s on 16 vCPUs (AMD EPYC).", "r²SCAN DFPT Raman tensors and χ⁽²⁾ with their ground state (10 atoms, 48 k-points, 162-point k-mesh for the density and further k-points of its own for the field's response): 92 s on 16 vCPUs (AMD EPYC).", "Together these used 39 vCPU-minutes."]}}